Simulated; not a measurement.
{"film": "amorphous InGaZnO₄ of low density (5.53 g/cm³)", "defect": "an oxygen vacancy", "method": "Plane-wave PAW DFT in VASP 6.6.1, with the potentials In_d, Ga_d_GW, Zn, O and H, at 450 eV, in a periodic amorphous cell of about 72 metal atoms, made self-consistent at the one k-point (¼, ¼, ¼). Each run begins with a rough one in PBEsol, which in a charged cell gives a BRMIX warning, as it starts from neutral atoms. Every run is a single point at a structure that r²SCAN relaxed in our DFT code, in a cell that a learned potential had quenched. A defect's structure is a minimum from a search about one site. It needn't be the lowest there, nor its charge the stable one. The cell has one defect for about 100 O, and a uniform background cancels any charge. Its O are matched to the perfect film's by the least movement, which also names any vacant site, and a distance from the defect is from the nearest of that site and its H. r²SCAN and LAK are meta-GGAs, and HSE06 is a screened hybrid. A quadrupole coupling, as NMR sees it, is C_Q = eQV_zz/h, where V_zz is the largest principal value in size of the electric field gradient at the nucleus, with the atoms at rest and no spin. η is that tensor's asymmetry, from 0 to 1, and near 1 the sign of C_Q means little. Q is 2.85783 for ²H, −25.58 for ¹⁷O, 772 for ¹¹⁵In, 107 for ⁷¹Ga and 122 for ⁶⁷Zn, in mb (Pyykkö, Mol. Phys. 116, 1328, 2018), the last good to 8%. The cores are frozen, so their polarisation is left out. The atoms described are any H, any hydroxyl's O, the nearest metal to any H on metal and, where electrons are trapped, the nearby metal or pair of metals whose spheres gain most s electrons in r²SCAN. Beside an H, those must also match the metals that hold the electrons in our DFT code. If that leaves no O or no metal, the most changed one is added, which is that within 4 Å whose 1s level the defect moves most, up or down. In, Ga and Zn count as bonded to O within 2.65, 2.35 and 2.5 Å, and to H within 2.45, 2.2 and 2.25, and H to O within 1.3.", "film's_making": "The film is modelled by 8 cubic, periodic and stoichiometric cells of 168 atoms, with no surface and no hydrogen of their own. A learned potential cooled each from a melt, at 10 K/ps from 1,900 to 700 K, in a swollen box that it then released, which left it less dense, with wider voids. r²SCAN relaxed the cells to zero pressure, though a cube keeps a shear stress of about 1 GPa, and aged them: it put a vacancy (neutral, and +2) or a proton at each O, or a hydride beside each metal atom, relaxed, undid that and relaxed again, and kept any form that was over 0.04 eV lower with no O–O or metal–metal bond. A wider search can still find lower ones. A sputtered or ALD film isn't made so, and its structure may differ.", "known_errors": "Against PySCF's r²SCAN with all electrons in 11 small molecules, the gradients at In, Ga and Zn were on average 10 to 12% too small with the usual potentials, and 2 to 4% with semicore ones, which free the next s and p shells. With either they were about 4% too small at O, and 3% too large at H. In four cells of amorphous InGaZnO₄, semicore potentials raised In's by 10%, Ga's by 9% and Zn's by 4%. No value here is corrected for that. In five defects' cells with the usual potentials, a cutoff of 600 eV or four k-points moved an element's in r²SCAN by under 1% on average. No larger cell was tried, and no second code has repeated a film.", "lab_check": "Against seven measured couplings of Zn, Ga and O in crystalline oxides and hydroxides, r²SCAN's median miss was 20%, which misses our bar of 15%, LAK's 20% and HSE06's 18%. r²SCAN's were 20 to 26% too small at three Ga, 43% at the one Zn, and up to 17% too large at three O. With semicore potentials, which we tried afterwards, its median miss was 18%. We found none at In or H, or in a film.", "series": "Quadrupole couplings: oxygen vacancies in amorphous InGaZnO₄ of low density (5.53 g/cm³)", "cell": {"name": "cell 4, site 114, from a later search", "atoms_with_no_defect": "In24 Ga24 Zn24 O96", "side_Å": 13.16, "film's_density_g/cm³": 5.53}, "charge": "+2", "metals_about_the_vacant_site_in_the_perfect_film": "InGaZn2", "atoms_within_4_Å_of_the_defect_or_described_below,_by_their_numbers_in_this_cell,_xyz_in_Å": "the vacant site: 0.00 0.00 0.00; O 147: 1.06 0.49 0.92; Zn 66: 0.08 -1.18 0.93; O 131: -1.62 1.55 0.10; Ga 24: -0.16 1.96 1.11; In 8: 1.58 -0.70 -1.61; O 118: -1.66 -1.80 -0.12; O 104: 1.30 -2.54 0.10; Ga 35: 2.96 0.47 1.04; Zn 71: -2.92 -0.75 -1.23; Zn 60: -1.77 2.13 -1.73; O 161: 2.07 1.21 -2.21; O 77: 3.27 -0.66 -0.33; O 98: -0.29 -2.26 2.53; O 120: 0.36 -1.02 -3.27; O 80: -2.26 0.44 -2.57; O 128: 0.65 3.38 0.30; O 156: -0.79 1.95 2.81; Zn 49: -2.14 -2.66 1.77; Ga 26: -1.45 -3.51 -0.96", "nuclei": [{"nucleus": "¹⁷O of atom 118", "is": "the most changed O within 4 Å", "neighbours_(and_how_many_O_each_metal_has)": "Ga at 1.91 Å (4 O), Zn at 1.98 Å (4 O), Zn at 2.12 Å (4 O), Zn at 2.13 Å (5 O)", "from_the_defect_Å": 2.46, "in_the_perfect_film": "Ga at 1.83 Å (4 O), Zn at 1.88 Å (4 O), Zn at 1.90 Å (5 O)", "moved_from_there_Å": 0.4, "in_the_perfect_film_in_r²SCAN": {"C_Q_MHz": 5.38, "η": 0.34}, "C_Q_MHz": {"r²SCAN": -2.3, "LAK": -2.18, "HSE06": -2.36}, "η": {"r²SCAN": 0.48, "LAK": 0.39, "HSE06": 0.56}}, {"nucleus": "⁶⁷Zn of atom 71", "is": "the most changed metal within 4 Å", "neighbours": "O at 1.91, 1.96, 1.98 and 2.18 Å; nearest metal Ga at 2.78 Å", "from_the_defect_Å": 3.26, "in_the_perfect_film": "O at 1.90, 1.93, 2.03, 2.22 and 2.27 Å; nearest metal Zn at 2.77 Å", "moved_from_there_Å": 1.05, "in_the_perfect_film_in_r²SCAN": {"C_Q_MHz": -21.4, "η": 0.66}, "C_Q_MHz": {"r²SCAN": 25.7, "LAK": 26.0, "HSE06": 25.9}, "η": {"r²SCAN": 0.23, "LAK": 0.23, "HSE06": 0.24}}], "other_atoms_within_4_Å": {"columns": "the atom (and its neighbours), its distance from the defect in Å, C_Q in MHz in the perfect film in r²SCAN, the same here in r²SCAN, LAK and HSE06, and η here in r²SCAN", "rows": ["O 147 (Ga2Zn, was InGa2Zn) 1.48 -1.70 4.70 4.34 4.88 0.50", "Zn 66 (4 O) 1.51 19.1 -17.0 -17.2 -17.8 0.50", "O 131 (InGaZn, was InGaZn2) 2.25 3.07 3.89 3.55 4.09 0.43", "Ga 24 (4 O, was 5 O) 2.26 6.6 -13.9 -13.8 -14.6 0.90", "In 8 (5 O) 2.36 181 384 378 409 0.28", "O 104 (InGaZn2, was GaZn2) 2.86 3.97 5.75 5.35 5.96 0.62", "Ga 35 (4 O) 3.18 -17.5 -12.9 -12.9 -13.3 0.73", "Zn 60 (4 O) 3.26 16.4 16.7 16.9 17.3 0.92", "O 161 (InGaZn, was InGaZn2) 3.26 3.19 5.23 4.93 5.41 0.17", "O 77 (InGaZn) 3.35 4.75 4.21 3.93 4.38 0.74", "O 98 (Zn4, was Zn5) 3.41 2.78 -1.97 -1.79 -2.05 0.81", "O 120 (InGaZn) 3.44 5.62 5.78 5.53 5.88 0.32", "O 80 (GaZn2) 3.45 5.36 5.38 4.98 5.56 0.63", "O 128 (Ga2Zn) 3.46 5.36 5.00 4.64 5.21 0.74", "O 156 (Ga2, was Ga2Zn) 3.51 6.43 4.63 4.22 4.86 0.75", "Zn 49 (5 O, was 4 O) 3.85 -26.4 -14.0 -14.4 -14.4 0.94", "Ga 26 (4 O) 3.92 18.1 13.8 13.8 14.5 1.00"]}, "run_times": ["r²SCAN ground state, with core levels and field gradients, in VASP, 2 runs (167 to 168 atoms): 605 to 760 s each on 16 vCPUs (AMD EPYC, Intel Xeon).", "LAK ground state, with core levels and field gradients, in VASP (167 atoms): 1,238 s on 16 vCPUs (AMD EPYC).", "HSE06 ground state, with core levels and field gradients, in VASP (167 atoms): 2,638 s on 16 vCPUs (Intel Xeon)."]}